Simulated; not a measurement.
{"material": "amorphous Nb₆₁Si₂₆Zr₁₃ oxide", "family": "optical oxide films and glasses", "design": {"base": "Nb", "second": "Si", "second_percent": 26, "third": "Zr", "third_percent": 13, "fourth": null, "fourth_percent": 0}, "nominal_atomic_percent": {"Nb": 18.46, "O": 69.74, "Si": 7.87, "Zr": 3.93}, "method": "One cell of this glass, which learned potentials quenched from the melt and DFT then relaxed. One cell's values scatter about the glass's. Springs kept the hot anions from pairing. So fast a quench leaves more disorder than a real glass has, and the composition may really crystallise or unmix. VASP then calculated the cells in r²SCAN+rVV10 at one k-point, without spin. A learned potential proposes how the ions follow a strain or a field, and directions in which it slides are pinned. That can leave one cell's modulus a fifth too high. The moduli are Voigt's averages, an upper bound. Neighbours are counted within 1.32 times the cation's usual distance to its three nearest anions, and their means are over the cations. The mean bond length averages each kind of bond's median. The formation energy is from the elements' crystals and molecules, with no correction. The electrons' responses are plain r²SCAN's. The spectrum is of independent electrons on a finer mesh, with the empty bands raised by HSE06's shift. Tauc's line is fitted where α is 30,000 to 200,000 per cm, and no gap is given where it ends well below the cells' lowest transitions. The index is at 633 nm, from ε∞ in a finite field, with that spectrum's dispersion.", "check_against_measurements": {"summary": "Against measurements on dense films and bulk glasses of oxides and oxynitrides, this method's mean error, and its root-mean-square error in a change, were: density 1% low and 5% (45 cases); Young's modulus 18% low and 21% (29 cases); index 1% high and 3% (34 cases); dielectric constant κ 3% low and 37% (76 cases); Tauc gap 13% low and 23% (31 cases, and 1 with no value). Over amorphous materials of all sorts, they were 1% high and 2% for 50 bond lengths, and 1% high and 13% for 53 coordination numbers. No formation energy or thermal conductivity was compared.", "properties": {"density": {"bar": "met", "least_change_taken_as_resolved": "12%"}, "Young's modulus": {"bar": "missed, with an error in a change of 21% (23% among films), against a bar of 11% and 64% for predicting no change", "least_change_taken_as_resolved": "26%"}, "refractive index": {"bar": "missed, with an error in a change of 4.1% among films, against a bar of 3.5% and 19% for predicting no change", "least_change_taken_as_resolved": "7%"}, "dielectric constant κ": {"bar": "missed, with an error in a change of 37% (45% among films), against a bar of 15% and 90% for predicting no change", "least_change_taken_as_resolved": "57%"}, "Tauc gap": {"bar": "missed, with an error in a change of 23%, against a bar of 9% and 39% for predicting no change", "least_change_taken_as_resolved": "26%"}, "mean bond length": {"bar": "missed, with an error in a change of 2.7% among films, against a bar of 2% and 22% for predicting no change", "least_change_taken_as_resolved": "4%"}, "mean coordination number": {"bar": "missed, with an error in a change of 13% (15% among films), against a bar of 10% and 69% for predicting no change", "least_change_taken_as_resolved": "17%"}}}, "atoms_in_the_cell": {"Nb": 18, "O": 69, "Si": 8, "Zr": 4}, "density_g_per_cm3": 4.119, "youngs_modulus_gpa": 74.355, "mean_coordination": 5.167, "mean_bond_length_angstrom": 1.897, "formation_energy_ev_per_atom": -2.961, "static_dielectric_constant": 20.51, "refractive_index": 2.039, "tauc_gap_ev": 4.384, "bulk_modulus_gpa": 47.113, "shear_modulus_gpa": 30.055, "electronic_dielectric_constant": 3.974, "hse06_gap_between_levels_at_gamma_ev": 4.448, "failures": [], "structure_from_the_learned_potential": {"cubic_cell_side_angstrom": 11.056, "positions_angstrom": {"Nb": [[3.517, 3.348, 7.166], [6.121, 2.206, 2.139], [1.321, 9.615, 8.522], [6.888, 7.252, 1.323], [4.32, 7.432, 3.352], [3.626, 8.255, 6.729], [8.108, 0.139, 3.029], [10.973, 5.481, 10.865], [8.376, 7.207, 7.042], [6.458, 2.909, 5.304], [2.8, 2.087, 4.015], [9.338, 8.632, 10.064], [6.386, 10.408, 6.039], [2.069, 2.571, 0.773], [4.779, 2.004, 9.963], [10.527, 2.802, 3.271], [4.362, 10.486, 2.03], [3.983, 8.693, 9.843]], "O": [[4.995, 3.792, 9.91], [10.466, 7.271, 10.816], [1.87, 9.442, 6.408], [7.368, 2.048, 3.699], [0.882, 3.563, 10.964], [6.626, 3.553, 0.995], [8.311, 10.21, 9.626], [3.598, 7.188, 5.199], [0.896, 5.29, 6.567], [5.971, 7.087, 4.324], [9.868, 1.01, 3.303], [3.776, 9.826, 0.415], [7.778, 1.23, 1.375], [3.644, 9.241, 3.275], [4.997, 1.278, 0.911], [8.21, 3.21, 9.0], [6.475, 6.195, 10.944], [5.294, 3.754, 6.535], [5.107, 6.066, 2.093], [8.228, 6.214, 5.243], [9.841, 4.116, 4.348], [8.125, 8.349, 0.524], [3.092, 3.427, 5.307], [1.806, 2.517, 7.416], [0.796, 8.374, 2.037], [0.714, 2.333, 5.008], [7.847, 6.296, 2.652], [6.647, 10.878, 7.789], [4.766, 9.545, 5.804], [6.556, 4.479, 4.159], [8.356, 7.45, 8.929], [0.765, 10.342, 4.093], [0.827, 5.579, 9.203], [4.684, 2.516, 3.493], [4.704, 7.667, 8.075], [9.135, 9.747, 2.533], [9.344, 4.725, 10.795], [3.076, 4.971, 7.983], [5.798, 1.127, 5.631], [9.13, 5.148, 7.32], [9.73, 3.152, 1.702], [10.655, 8.944, 8.626], [3.043, 0.747, 2.496], [1.964, 8.778, 10.019], [5.595, 8.507, 1.956], [4.31, 1.863, 8.155], [0.325, 6.64, 3.972], [0.462, 0.393, 6.603], [0.774, 0.804, 0.991], [1.437, 2.844, 2.739], [10.026, 7.575, 6.46], [3.837, 6.934, 10.547], [6.057, 11.02, 2.799], [7.307, 8.601, 6.538], [2.702, 6.679, 2.72], [0.636, 5.704, 1.557], [3.415, 3.818, 1.057], [10.262, 2.719, 7.292], [2.736, 0.616, 5.182], [2.044, 7.404, 7.709], [7.821, 10.592, 4.81], [3.395, 9.761, 8.309], [2.962, 1.647, 10.443], [9.853, 1.528, 10.406], [0.863, 0.195, 9.37], [6.514, 1.121, 9.918], [5.746, 9.551, 9.895], [10.42, 10.041, 0.135], [7.924, 2.991, 6.385]], "Si": [[1.425, 10.699, 5.492], [1.097, 6.883, 2.585], [1.669, 5.839, 7.862], [0.487, 2.046, 6.607], [10.972, 0.434, 10.675], [7.124, 5.979, 4.09], [8.895, 3.563, 7.604], [6.81, 10.66, 9.382]], "Zr": [[10.428, 5.758, 5.418], [8.484, 2.826, 10.971], [4.668, 5.312, 0.279], [0.04, 10.144, 2.254]]}}, "structure_relaxed_by_dft": {"cubic_cell_side_angstrom": 11.071, "positions_angstrom": {"Nb": [[3.527, 3.357, 7.224], [6.097, 2.251, 2.136], [1.358, 9.556, 8.572], [6.899, 7.284, 1.344], [4.31, 7.456, 3.324], [3.615, 8.258, 6.712], [8.12, 0.193, 3.019], [10.986, 5.47, 10.894], [8.322, 7.179, 7.1], [6.419, 2.89, 5.316], [2.8, 2.091, 4.05], [9.372, 8.653, 10.137], [6.4, 10.38, 6.042], [2.123, 2.584, 0.797], [4.761, 1.978, 9.951], [10.574, 2.852, 3.257], [4.376, 10.505, 2.013], [4.052, 8.638, 9.84]], "O": [[4.945, 3.779, 9.79], [10.447, 7.259, 10.889], [1.872, 9.486, 6.462], [7.359, 2.053, 3.686], [0.953, 3.615, 11.009], [6.566, 3.588, 0.933], [8.352, 10.246, 9.707], [3.58, 7.208, 5.18], [0.829, 5.314, 6.59], [5.956, 7.084, 4.302], [9.883, 1.07, 3.316], [3.87, 9.858, 0.367], [7.77, 1.291, 1.355], [3.622, 9.273, 3.257], [4.982, 1.308, 0.921], [8.189, 3.141, 8.995], [6.566, 6.218, 10.958], [5.307, 3.757, 6.577], [5.115, 6.101, 2.057], [8.215, 6.213, 5.252], [9.875, 4.146, 4.344], [8.153, 8.386, 0.588], [3.119, 3.414, 5.357], [1.792, 2.558, 7.432], [0.78, 8.406, 2.04], [0.729, 2.364, 4.999], [7.852, 6.296, 2.657], [6.756, 10.874, 7.774], [4.757, 9.561, 5.801], [6.547, 4.463, 4.145], [8.368, 7.527, 8.964], [0.758, 10.356, 4.133], [0.801, 5.625, 9.23], [4.709, 2.503, 3.544], [4.691, 7.613, 8.041], [9.18, 9.836, 2.519], [9.366, 4.694, 10.754], [3.04, 5.0, 7.985], [5.804, 1.105, 5.646], [9.041, 5.154, 7.362], [9.755, 3.174, 1.689], [10.702, 8.913, 8.694], [3.039, 0.771, 2.516], [2.029, 8.725, 10.068], [5.58, 8.546, 1.954], [4.276, 1.798, 8.151], [0.32, 6.693, 3.998], [0.422, 0.439, 6.602], [0.804, 0.835, 0.993], [1.477, 2.884, 2.749], [9.968, 7.585, 6.529], [3.928, 6.875, 10.547], [6.068, 11.054, 2.752], [7.252, 8.565, 6.545], [2.686, 6.708, 2.71], [0.589, 5.715, 1.599], [3.523, 3.777, 1.084], [10.265, 2.771, 7.277], [2.722, 0.628, 5.219], [2.013, 7.428, 7.712], [7.785, 10.567, 4.757], [3.441, 9.728, 8.341], [2.952, 1.63, 10.462], [9.919, 1.547, 10.415], [0.917, 0.149, 9.392], [6.452, 1.042, 9.932], [5.823, 9.455, 9.833], [10.477, 10.067, 0.146], [7.913, 2.98, 6.368]], "Si": [[1.405, 10.731, 5.537], [1.076, 6.914, 2.592], [1.633, 5.86, 7.874], [0.479, 2.089, 6.605], [11.033, 0.442, 10.682], [7.116, 5.969, 4.092], [8.863, 3.552, 7.602], [6.848, 10.63, 9.371]], "Zr": [[10.4, 5.813, 5.42], [8.514, 2.818, 10.973], [4.805, 5.247, 0.244], [0.073, 10.2, 2.271]]}}, "run_times": ["melt and quench on the learned potential PET-MAD-S 1.6, 6 runs (96 to 103 atoms): 3,852 to 4,677 s each on 4 vCPUs (Intel Xeon).", "r²SCAN+rVV10 relaxation in VASP, 6 runs (96 to 103 atoms): 295 to 585 s each on 16 vCPUs (AMD EPYC, Intel Xeon).", "r²SCAN response to a field in VASP, 4 runs (96 to 99 atoms): 1,365 to 2,463 s each on 16 vCPUs (Intel Xeon).", "r²SCAN+rVV10 force constants in VASP, 4 runs (96 to 99 atoms): 456 to 862 s each on 16 vCPUs (AMD EPYC, Intel Xeon).", "r²SCAN+rVV10 elastic constants in VASP, 6 runs (96 to 103 atoms): 795 to 2,155 s each on 16 vCPUs (AMD EPYC, Intel Xeon).", "HSE06 levels in VASP, 4 runs (96 to 99 atoms): 229 to 238 s each on 16 vCPUs (AMD EPYC, Intel Xeon).", "r²SCAN optical spectrum in VASP, 4 runs (96 to 99 atoms): 619 to 1,046 s each on 16 vCPUs (AMD EPYC, Intel Xeon).", "r²SCAN response to a field in VASP (again, by damped steps, as the Born charges had missed their sum rule) (99 atoms): 2,760 s on 16 vCPUs (Intel Xeon)."]}